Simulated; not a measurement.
{"what": "The passage of one Co atom through monolayer 1H-WSe₂ with one W vacancy.", "series": ["Metals through monolayer 1H-WSe₂ with one W vacancy (the metal changes)", "Co through openings in monolayer 1H-WSe₂ (the opening changes)", "Co through sheets with one metal vacancy (the sheet changes)"], "method": "Plane-wave PAW DFT in our DFT code, with a smooth cutoff about 510 eV, Gaussian smearing of 0.01 eV, a dipole correction and a search for lower electronic states at each minimum and top. Structures, and every value that names no other method, are from r²SCAN+rVV10 on Γ alone, at its own lattice constant. The values of HSE06+rVV10, rev-vdW-DF2, RPBE are single points at those structures, and not their own minima or saddles. HSE06's rVV10 has our DFT code's own fitted damping. RPBE has no dispersion. Each value under energies includes the change that r²SCAN+rVV10 gave on a Γ-centred 3×3 k-mesh. The periodic cell is neutral, with one guest, and the sheet free-standing, with no substrate, metal film or field. Energies are static, with no zero-point or thermal terms, and with collinear spin and no spin–orbit coupling.", "search": "The learned potential PET-MAD-S 1.6 proposed the structures: it dropped the atom on up to ten spots of each face (or of one, where they're alike) and put it at 16 random places in the sheet, all within 2.5 Å of the defect's middle, and relaxed 1 way through, of which 1 had its minima relaxed in DFT. The minima and tops given here were then relaxed in r²SCAN+rVV10, with every atom free and the cell fixed, the tops by a climbing elastic band. The atom was also dropped into the widest channel, and straight over the potential's best landing, in r²SCAN+rVV10 itself. The path is the lowest over all those hops, which may be joined through copies by symmetry. Hops that looked far lower than the highest weren't climbed. No path was tried on which the atom stays behind in place of one of the sheet's, so a lower route may exist. The landings and the path were chosen on the coarser k-mesh. In choosing the deepest minimum, two more within 0.15 eV of the lowest were also compared on the finer one.", "lab_check": "The barriers are unchecked, as we found no measured one for a metal's passage through a known opening. Against related measurements, mostly on supported sheets or bulk crystals, r²SCAN+rVV10 missed two of our marks. Taking a top under the free atom's energy plus 0.3 eV as passable, it gave 4 of 5 reported outcomes (3 of them inferred with DFT's help), but not the only one that was blocked, Au at bilayer silica. For K on graphene it gave a binding 46% (0.46 eV) stronger, and a height just over 7% lower, than those on graphite, against marks of 25% and 7%. It met our marks on 6 bond lengths in graphene's holes (1.2% off on average; 4 are EXAFS fits of N-doped carbon powders) and on adatoms' sites and magnetism (5 of 6 right, but not Co's site).", "known_errors": "The search can miss a lower path or minimum. A second one, with other random starts and twice the effort, moved 5 of 58 random cases' barriers by over 0.1 eV: one down by 0.4 eV (53%), and four up by 8 to 14%. Another learned potential led DFT to a barrier over 0.1 eV lower in 2 of 27 (by 4 to 5%), and to such a deeper minimum in 1 of 28 (by 7% of its binding). Cells about twice as large moved 10 barriers by 0.05 eV on average (1.5% of their mean, but 45% of the smallest), and their binding energies by up to 7%, though the cases that depend most on the k-mesh weren't among them. In 4 cases VASP, on the same structures, differed by up to 0.02 eV in the barrier (at most 8%) and up to 0.13 eV in the binding energy (29% of that one).", "definitions": "A minimum counts if the guest has pulled none of the sheet's atoms from its place and lies within 3.3 Å of the defect's axis, or else only where no other was found. A landing is the lowest such one that an atom dropped from that side relaxed into, which can lie within the sheet, or at which the proposed paths stopped at over 2.2 Å from the middle on that side, if the way from there has the same top. A barrier is the path's top over that landing, so it leaves out the energy to get away again afterwards. The binding energy is the free atom's and the empty sheet's, less that of the deepest minimum that counts, which needn't lie on the path. A height is over the sheet's middle plane, as that lies about the atom. The solid metal is hcp Co.", "empty_sheet": {"cell": "W26Se54", "unstrained_lattice_constant_A": 3.299, "faces_are_alike": false, "widest_straight_channel_radius_to_the_nuclei_A": 1.87, "cell_moment_muB": {"r²SCAN+rVV10": 0.0, "HSE06+rVV10": 0.0, "rev-vdW-DF2": 0.0, "RPBE": 0.0}, "highest_filled_and_lowest_empty_level_from_the_upper_vacuum_eV": {"r²SCAN+rVV10": [-5.15, -4.73], "HSE06+rVV10": [-5.41, -4.64]}, "about": "This is the lowest form that was found from starts near the plain cut. One whose atoms have hopped to other sites could be lower.", "largest_move_as_the_opening_relaxed_A": 0.28}, "free_atom_moment_muB": {"r²SCAN+rVV10": 3.0, "HSE06+rVV10": 3.0, "rev-vdW-DF2": 3.0, "RPBE": 3.0}, "outcome": "From above the atom relaxes as far as it does from below, so no barrier was found on the way in. What holds it back is the depth of its minimum. In r²SCAN+rVV10 the opening holds the atom 5.6 eV more tightly than the perfect sheet does, so getting away costs more than passing.", "energies": {"barrier_from_above_eV": {"r²SCAN+rVV10": 0.0}, "barrier_from_below_eV": {"r²SCAN+rVV10": 0.0}, "binding_energy_eV": {"r²SCAN+rVV10": 7.29, "HSE06+rVV10": 6.47, "rev-vdW-DF2": 7.43, "RPBE": 6.53}, "deepest_minimum_over_the_solid_metal_eV": {"r²SCAN+rVV10": -2.39}, "deepest_minimum_over_an_adatom_on_the_perfect_sheet_eV": {"r²SCAN+rVV10": -5.57, "HSE06+rVV10": -5.68, "rev-vdW-DF2": -5.36, "RPBE": -5.23}}, "agreement": {"binding_energy": "The 4 functionals span 0.96 eV (13% of r²SCAN+rVV10's value), and agree on the sign."}, "landing_from_above": {"height_A": -0.0, "nearest_neighbours_A": {"Se": [2.38, 2.38, 2.38, 2.38]}, "guest_hirshfeld_moment_muB": 1.26, "guest_bader_charge_e": 0.57, "largest_move_of_a_sheet_atom_A": 0.34, "cell_moment_muB": {"r²SCAN+rVV10": 3.0, "HSE06+rVV10": 3.0, "rev-vdW-DF2": 3.0, "RPBE": 3.0}, "highest_filled_and_lowest_empty_level_from_the_upper_vacuum_eV": {"r²SCAN+rVV10": [-4.98, -4.45], "HSE06+rVV10": [-5.28, -4.38]}}, "structures": {"about": "Cartesian positions in Å, from r²SCAN+rVV10, of the guest and of 24 of the sheet's atoms about its way.", "cell": [[14.846, 8.572, 0.0], [-14.846, 8.572, 0.0], [0.0, 0.0, 17.0]], "empty": ["W 3.34 -0.06 0.00", "Se -3.28 1.87 1.69", "Se -3.23 1.89 -1.60", "Se 1.62 -0.92 1.52", "Se 1.77 -1.02 -1.77", "W -1.61 2.90 0.11", "Se 0.00 2.09 1.87", "Se 0.00 1.78 -1.42", "Se -1.66 4.84 1.73", "Se -1.64 4.77 -1.61", "W 1.61 2.90 0.11", "Se 3.28 1.87 1.69", "Se 3.23 1.90 -1.60", "Se 1.64 4.77 -1.61", "W -1.73 -2.85 -0.11", "Se 0.00 -3.72 1.54", "Se 0.00 -3.79 -1.74", "W 1.73 -2.85 -0.12", "Se -3.31 -3.81 1.62", "Se -4.99 -0.98 1.66", "Se -4.99 -0.96 -1.69", "W -3.34 -0.06 0.00", "Se -1.63 -0.92 1.52", "Se -1.76 -1.02 -1.76"], "landing_from_above": ["Co -0.26 0.15 0.00", "W 3.34 0.01 0.00", "Se -3.28 1.90 1.66", "Se -3.28 1.90 -1.65", "Se 1.59 -0.92 1.59", "Se 1.59 -0.92 -1.59", "W -1.64 2.91 0.00", "Se 0.01 1.89 1.60", "Se 0.01 1.89 -1.60", "Se -1.65 4.78 1.68", "Se -1.65 4.78 -1.68", "W 1.70 2.91 0.00", "Se 3.31 1.91 1.67", "Se 3.31 1.91 -1.67", "Se 1.65 4.79 -1.68", "W -1.67 -2.93 0.00", "Se 0.00 -3.82 1.67", "Se 0.00 -3.82 -1.67", "W 1.66 -2.90 0.00", "Se -3.32 -3.82 1.68", "Se -4.96 -0.97 1.68", "Se -4.97 -0.96 -1.68", "W -3.34 -0.03 0.00", "Se -1.63 -0.95 1.60", "Se -1.63 -0.95 -1.60"]}, "run_times": ["relaxation with r²SCAN+rVV10 in our DFT code (3 atoms): 8 s on 8 vCPUs (AMD EPYC).", "starting structures, relaxed by the learned potential PET-MAD-S 1.6 (80 atoms): 45 s on 4 vCPUs (AMD EPYC).", "r²SCAN+rVV10 relaxations in our DFT code, with searches for lower electronic states, 30 runs (80 to 81 atoms): 159 to 2,191 s each on 16 vCPUs (AMD EPYC, Intel Xeon).", "a search for resting places and paths, by the learned potential PET-MAD-S 1.6 (81 atoms): 184 s on 8 vCPUs (AMD EPYC).", "single points in our DFT code, with searches for lower electronic states, by r²SCAN+rVV10, rev-vdW-DF2, RPBE, 6 runs (1 to 81 atoms): 174 to 2,562 s each on 16 vCPUs (AMD EPYC, Intel Xeon, Intel Xeon 6975P-C).", "HSE06+rVV10 single point in our DFT code, started from r²SCAN+rVV10's, with searches for lower electronic states (81 atoms): 1,489 s on 16 vCPUs (AMD EPYC).", "HSE06+rVV10 single point in our DFT code, started from r²SCAN+rVV10's, with searches for lower electronic states, 3 runs (1 to 81 atoms): 36 to 65 s each on one H200.", "r²SCAN+rVV10 relaxation of the solid metal in our DFT code (2 atoms): 12 s on 8 vCPUs (AMD EPYC)."]}